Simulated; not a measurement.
{"formula": "AsS2", "space_group": "C2", "property": "relaxed structure and formation energy", "method": {"name": "r²SCAN+rVV10", "program": "dft", "known_error": "On layered crystals in our tests, it missed measured formation enthalpies by 0.08 eV per atom and volumes by 1.9% on average. Its competing phases and elements may have used any of our builds. Put on one zero, their energies agreed within 0.13 meV per atom in nine of ten, but about one magnetic run in fifty ended in another state."}, "notes": ["The hull is built from a list of measured and predicted phases of these elements, in the same method. Most of those were relaxed by a learned potential and then loosely by DFT, which in a few left the potential's cell as it was.", "A label such as As1 counts that element's sites, in the structure's order.", "The formation energy is relative to grey As and orthorhombic S₈.", "The gap in r²SCAN+rVV10 is typically 20 to 30% too narrow, by our tests."], "values": {"formation_energy_eV_per_atom": -0.128, "energy_above_hull_meV_per_atom": 16, "cohesive_energy_eV_per_atom": 3.2, "band_gap_eV": 1.87, "gap_is_direct": false, "least_direct_gap_eV": 2.17, "density_g_per_cm3": 3.28, "volume_Å3_per_atom": 23.47, "magnetic_order": "none", "dimensions_of_bonding": 2, "is_polar": true, "nearest_neighbours_Å": {"S–S": 2.05, "As–S": 2.26}, "neighbours": {"As1": "3 S (1 at 2.26, 1 at 2.32 and 1 at 2.33 Å) [AsS₃ trigonal pyramid]", "As2": "3 S (1 at 2.26 and 2 at 2.32 Å) [AsS₃ trigonal pyramid]", "S1": "1 S at 2.06 Å and 1 As at 2.32 Å (S–S–As 102°)", "S2": "1 S at 2.05 Å and 1 As at 2.32 Å (S–S–As 102°)", "S3": "2 As at 2.26 and 2.32 Å (101° apart)", "S4": "2 As at 2.26 and 2.33 Å (101° apart)"}, "lowest_mixture_of_other_formulas": [{"formula": "As2S3", "space_group": "P2_1/c", "share_of_atoms": 0.833, "formation_energy_eV_per_atom": -0.172, "structure_is_from": "the Materials Project"}, {"formula": "S", "share_of_atoms": 0.167}], "energy_above_that_mixture_meV_per_atom": 16}, "structure": {"cell": {"a": 14.36, "b": 4.114, "c": 11.344, "beta": 122.79}, "sites": [["As", "4c", 0.1321, 0, 0.4415], ["As", "4c", 0.1837, 0.9013, 0.0598], ["S", "4c", 0.031, 0.2404, 0.9368], ["S", "4c", 0.0848, 0.3411, 0.5635], ["S", "4c", 0.1711, 0.7656, 0.8589], ["S", "4c", 0.207, 0.3655, 0.3583]], "relaxed_in": "r²SCAN+rVV10", "before_relaxation": {"source": "a calculated one from the Open Quantum Materials Database", "space_group": "C2", "cell": {"a": 14.366, "b": 4.122, "c": 12.211, "beta": 118.11}, "sites": [["As", "4c", 0.1382, 0, 0.457], ["As", "4c", 0.1741, 0.9594, 0.0446], ["S", "4c", 0.0298, 0.3071, 0.9379], ["S", "4c", 0.0793, 0.3493, 0.5627], ["S", "4c", 0.1855, 0.833, 0.8706], ["S", "4c", 0.21, 0.3735, 0.3703]]}}, "notes_on_the_results": {"notes": ["DFT reaches this structure both by itself and after a learned potential has taken the relaxation's first steps. No distortion of lower symmetry was looked for, except any that an order of spins or orbitals brings, so the crystal may be unstable against one.", "Through its 3 S, each As shares corners with 2 As (As–S–As 101°).", "The strongest bonds, judged by their lengths, form layers, and the shortest contact between those is S–S at 3.28 Å.", "Another structure of this formula, one from the Materials Project in space group P2_1, whose strongest bonds, judged by their lengths, form chains, lies 3 meV per atom above the crystal, which counts as a tie, and its volume is about 3% smaller.", "No moments survive from a start with parallel spins.", "The band gap is indirect, from a point near k = (1, 0.25, 0) to the zone-boundary point k = (1, 0, −0.5). The least direct gap lies at a point near k = (0.83, 0.2, −0.33). Here k is in the reciprocal axes of the conventional cell."]}, "run_times": {"relaxation_and_ground_state": ["The learned potential PET-MAD, first guess at the structure, which DFT may not use (12 atoms): 12 s on 4 vCPUs (Intel Xeon).", "r²SCAN+rVV10 single point, 2 runs (12 atoms, 36 k-points, spin-polarised): 19 to 20 s each on 4 vCPUs (AMD EPYC).", "r²SCAN+rVV10 relaxation, 2 runs (12 atoms): 12 s (144 k-points, 2 steps) and 17 s (36 k-points, 10 steps) on 16 vCPUs (AMD EPYC).", "r²SCAN+rVV10 relaxation, 2 runs (12 atoms, 20 k-points): 10 s (2 steps) and 23 s (8 steps) on 4 vCPUs (AMD EPYC).", "r²SCAN+rVV10 single point with band energies, 2 runs (12 atoms, 36 k-points): 8 s (bands at 88 k-points) and 8 s (bands at 39 k-points) on 16 vCPUs (AMD EPYC).", "Together these used 18 vCPU-minutes."]}}